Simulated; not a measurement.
{"formula": "Cs2RbAg3Sb2", "space_group": "R-3m", "property": "band gap", "method": {"name": "HSE06, without phonons or spin–orbit coupling, but for the values that name the coupling", "program": "dft", "known_error": "In our tests on 80 compounds of Cu or Ag, HSE06 missed the measured gap by 0.35 eV on average, and was usually too narrow."}, "notes": ["HSE06's band edges were sought on its k-mesh, at points where the ground state's bands lie at or near their edges, and where its own levels pointed to a narrower gap. So a place that symmetry doesn't fix is usually taken from those bands, and is only rough.", "The change that spin–orbit coupling makes to the gap is from HSE06 made self-consistent with it.", "Coordinates of k are in the reciprocal axes of the conventional cell."], "values": {"band_gap_eV": 1.82, "gap_type": "indirect", "valence_top_at": "near k = (0.21, 0.39, 1)", "conduction_bottom_at": "zone-boundary point k = (0, 0, 1.5)", "least_direct_gap_eV": 2.04, "least_direct_gap_at": "zone-boundary point k = (0, 0.5, 1)", "band_gap_with_spin_orbit_eV": 1.78, "least_direct_gap_with_spin_orbit_eV": 2.02}, "structure": {"cell": {"a": 6.561, "c": 22.902}, "sites": [["Cs", "6c", 0, 0, 0.4143], ["Rb", "3a", 0, 0, 0], ["Ag", "9d", 0.5, 0, 0.5], ["Sb", "6c", 0, 0, 0.2509]], "relaxed_in": "r²SCAN+rVV10", "starting_structure": "a calculated one from the Open Quantum Materials Database"}, "ground_state": {"method": "r²SCAN+rVV10", "program": "dft", "energy_above_hull_meV_per_atom": 33, "band_gap_eV": 1.53, "band_gap_with_spin_orbit_eV": 1.5, "magnetic_order": "none"}, "run_times": {"this_property": ["HSE06 single point with band energies, 2 runs (8 atoms): 28 s (16 k-points, bands at 2 k-points) and 31 s (36 k-points, bands at 3 k-points) on 16 vCPUs (Intel Xeon).", "HSE06+SOC single point with band energies (8 atoms, 16 k-points, bands at 2 k-points): 3.0 min on 16 vCPUs (Intel Xeon).", "Together these used 64 vCPU-minutes."]}}